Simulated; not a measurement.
{"formula": "K2AgPbF8", "space_group": "P-1", "property": "relaxed structure and formation energy", "method": {"name": "r²SCAN", "program": "dft", "known_error": "On oxides and halides in our tests, it missed measured formation enthalpies by 0.07 eV per atom and volumes by 1% on average. Its competing phases and elements may have used any of our builds. Put on one zero, their energies agreed within 0.13 meV per atom in nine of ten, but about one magnetic run in fifty ended in another state."}, "notes": ["The values with spin–orbit coupling rest on a further run, with no atom moved and the spins started along c. All the others leave it out. In our tests on four compounds of Pb, formation energies lay 0.12 eV per atom below measured enthalpies on average without the coupling, and 0.03 below with it.", "The hull is built from a list of measured and predicted phases of these elements, in the same method. Most of those were relaxed by a learned potential and then loosely by DFT, which in a few left the potential's cell as it was.", "In our tests the cohesive energies of 22 transition metals missed by 0.4 eV per atom on average, and a compound carries its elements' errors in proportion.", "Without spin–orbit coupling, which lowers free atoms of Tl, Pb, Bi and Po, the cohesive energy is too high.", "A label such as F1 counts that element's sites, in the structure's order.", "The formation energy is relative to bcc K, fcc Ag, fcc Pb and F₂ molecules.", "Our list of phases has no other structure of this formula, so none was compared.", "r²SCAN can choose the wrong magnetic order, or give one to a crystal that really has none."], "caution": "Some of these results are doubtful; see the notes after them.", "structure": {"cell": {"a": 4.732, "b": 5.899, "c": 7.649, "alpha": 85.43, "beta": 88.66, "gamma": 85.14}, "sites": [["K", "2i", 0.4336, 0.4971, 0.7495], ["Ag", "1a", 0, 0, 0], ["Pb", "1b", 0, 0, 0.5], ["F", "2i", 0.1093, 0.2698, 0.3299], ["F", "2i", 0.1177, 0.1393, 0.7359], ["F", "2i", 0.324, 0.7581, -0.0007], ["F", "2i", 0.3745, 0.802, 0.4728]], "relaxed_in": "r²SCAN", "before_relaxation": {"source": "a calculated one from the Alexandria database", "space_group": "P-1", "cell": {"a": 4.775, "b": 6.024, "c": 7.845, "alpha": 85.19, "beta": 88.56, "gamma": 84.99}, "sites": [["K", "2i", 0.4292, 0.496, 0.7494], ["Ag", "1a", 0, 0, 0], ["Pb", "1b", 0, 0, 0.5], ["F", "2i", 0.1144, 0.2715, 0.3358], ["F", "2i", 0.123, 0.13, 0.7367], ["F", "2i", 0.3119, 0.7463, 0.0007], ["F", "2i", 0.3729, 0.7988, 0.4712]]}}, "values": {"formation_energy_eV_per_atom": -2.249, "energy_above_hull_meV_per_atom": 49, "cohesive_energy_eV_per_atom": 3.45, "band_gap_eV": 1.16, "gap_is_direct": false, "least_direct_gap_eV": 1.89, "density_g_per_cm3": 4.27, "volume_Å3_per_atom": 17.67, "magnetic_order": "ferromagnetic", "kind_of_order_is_decided_in_this_method": false, "net_moment_μB_per_formula_unit": 1.0, "formation_energy_with_spin_orbit_eV_per_atom": -2.225, "band_gap_with_spin_orbit_eV": 1.15, "dimensions_of_bonding": 3, "is_polar": false, "nearest_neighbours_Å": {"Ag–F": 2.0, "Pb–F": 2.05, "K–F": 2.56}, "neighbours": {"K": "7 F at 2.56 to 2.86 Å", "Ag": "4 F (2 at 2.00 and 2 at 2.20 Å) [AgF₄ square]", "Pb": "6 F (2 at 2.05, 2 at 2.07 and 2 at 2.15 Å) [PbF₆ octahedron, angles 84 to 96°]", "F1 and F4": "1 Pb at 2.05 to 2.07 Å and 2 K at 2.64 to 2.86 Å", "F2": "1 Pb at 2.15 Å, 1 Ag at 2.20 Å (Pb–F–Ag 123°) and 1 K at 2.70 Å", "F3": "1 Ag at 2.00 Å and 2 K at 2.56 and 2.57 Å"}, "shortest_distances_of_other_pairs_Å": {"Ag–Pb": 3.82, "K–K": 3.85, "K–Pb": 3.86}, "lowest_mixture_of_other_formulas": [{"formula": "K2PbF6", "space_group": "P-3m1", "share_of_atoms": 0.75, "formation_energy_eV_per_atom": -2.621, "structure_is_by_analogy": true}, {"formula": "AgF2", "space_group": "Pbca", "share_of_atoms": 0.25, "formation_energy_eV_per_atom": -1.328, "structure_is_from": "the Materials Project"}], "energy_above_that_mixture_meV_per_atom": 49}, "notes_on_the_results": {"notes": ["DFT reaches this structure both by itself and after a learned potential has taken the relaxation's first steps. No distortion of lower symmetry was looked for, except any that an order of spins or orbitals brings, so the crystal may be unstable against one.", "Another state ties with parallel spins, which are shown by convention.", "The lowest orders that were compared lie within 1 meV per magnetic atom of each other, so in this method the crystal would order only below about 10 K, if at all, unless other pairs of spins couple more strongly.", "Through its 4 F, Ag shares corners with 2 Pb. Through its 6 F, Pb shares corners with 2 Ag. That count leaves out K.", "The magnetic order is undecided, since the lowest states are too close to rank with confidence.", "The gap depends on the order: in r²SCAN and on the same k-points, another state, with opposed spins and no net moment, has a gap that is 0.12 eV wider.", "The band gap runs from the top of the valence bands at the zone-boundary point k = (0, 0.5, 0.5) in the majority spin to the bottom of the conduction bands at Γ in the other. The least direct gap within one spin lies at Γ. Here k is in the reciprocal axes of the conventional cell.", "Without a U, the gap in r²SCAN of a compound with moments on an open d shell can be several times too narrow."]}, "run_times": {"relaxation_and_ground_state": ["The learned potential PET-MAD, first guess at the structure, which DFT may not use (12 atoms): 13 s on 4 vCPUs (Intel Xeon).", "r²SCAN single point, 6 runs (12 atoms, 48 k-points): from 13 s (light settings) to 33 s (spin-polarised) on 4 vCPUs (Intel Xeon), summing to 2.1 min.", "r²SCAN single point, 11 runs (spin-polarised): from 6 s (24 atoms, 32 k-points, light settings) to 23 s (12 atoms, 192 k-points) on 16 vCPUs, summing to 2.0 min.", "r²SCAN relaxation, 2 runs (12 atoms, spin-polarised): 19 s (48 k-points, 8 steps) and 21 s (32 k-points, 5 steps) on 16 vCPUs (Intel Xeon).", "r²SCAN single point with band energies, 3 runs (12 atoms, 192 k-points, spin-polarised): from 19 s (bands at 15 k-points) to 54 s (bands at 172 k-points) on 16 vCPUs (Intel Xeon), summing to 1.8 min.", "r²SCAN single point with band energies (12 atoms, 36 k-points, bands at 17 k-points, spin-polarised): 28 s on 4 vCPUs (Intel Xeon).", "r²SCAN+SOC single point with band energies (12 atoms, 36 k-points, bands at 17 k-points): 21 s on 16 vCPUs (Intel Xeon).", "Together these used 89 vCPU-minutes."]}}